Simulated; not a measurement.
{"material": "amorphous Ti₇₁Ta₁₆Zr₁₃ oxide", "nominal_atomic_percent": {"O": 67.53, "Ta": 5.19, "Ti": 23.05, "Zr": 4.22}, "how_its_cells_were_made": "The learned potential PET-MAD-S 1.6 cooled 6 melts of about 101 atoms (starting temperature 3000 to 3400 K) at 65 to 75 K/ps, with its pressure corrected to DFT's, to 45% of their starting temperature, and then to 300 K in a few ps. VASP, in r²SCAN+rVV10 without spin, then relaxed each glass's atoms and volume at 0 K. Springs kept the hot anions from pairing. So fast a quench leaves more disorder than a real glass has, and the composition may really crystallise or unmix.", "cell": "Number 5 of 6. One cell's values scatter about the glass's.", "atoms_in_the_cell": {"O": 69, "Ta": 6, "Ti": 23, "Zr": 4}, "structure": {"method": "A learned potential's quench, last relaxed in r²SCAN+rVV10 by our DFT code.", "cubic_cell_side_angstrom": 10.737, "positions_angstrom": {"O": [[7.58, 7.76, 4.07], [2.6, 5.63, 6.63], [7.14, 0.4, 7.63], [7.4, 4.21, 8.41], [5.08, 5.57, 8.42], [3.21, 0.72, 5.97], [4.35, 0.16, 2.69], [0.02, 10.55, 0.62], [8.64, 6.86, 7.62], [4.44, 0.13, 8.55], [9.71, 10.5, 7.58], [8.92, 8.76, 6.07], [5.1, 10.42, 0.12], [10.59, 2.21, 5.02], [8.01, 0.81, 5.17], [6.65, 1.19, 1.63], [5.28, 2.07, 7.02], [10.07, 1.59, 9.63], [9.68, 8.57, 9.65], [4.89, 8.46, 2.86], [4.37, 7.2, 10.65], [2.14, 5.67, 9.2], [8.08, 3.24, 0.67], [2.54, 1.01, 0.74], [8.96, 2.56, 7.11], [7.41, 5.96, 2.31], [2.18, 0.97, 9.02], [0.16, 2.38, 1.21], [6.29, 7.34, 6.12], [10.09, 5.12, 9.43], [6.97, 9.04, 9.37], [3.55, 7.86, 8.09], [9.61, 9.75, 3.71], [6.66, 8.22, 1.31], [3.61, 3.18, 3.83], [7.84, 5.02, 5.65], [2.3, 9.17, 10.3], [6.85, 10.07, 3.41], [0.29, 4.69, 6.84], [5.5, 9.98, 5.72], [3.6, 3.41, 8.16], [9.62, 8.05, 1.5], [10.11, 5.17, 1.32], [2.21, 4.54, 1.17], [4.41, 2.63, 1.48], [2.05, 6.04, 4.13], [5.73, 4.79, 0.6], [1.15, 7.06, 0.17], [6.86, 3.38, 2.96], [9.41, 3.96, 3.63], [1.75, 2.47, 6.92], [7.7, 0.95, 9.89], [5.23, 4.5, 6.05], [4.09, 7.69, 5.0], [1.65, 8.79, 2.34], [7.82, 6.53, 10.37], [3.31, 6.6, 2.18], [4.92, 5.25, 3.28], [8.11, 9.99, 1.14], [5.86, 1.91, 4.55], [0.61, 10.51, 5.68], [5.62, 2.62, 9.59], [1.27, 3.45, 9.64], [1.65, 1.29, 3.47], [1.23, 3.89, 3.32], [9.04, 1.55, 2.76], [0.55, 7.67, 7.38], [1.48, 8.19, 4.95], [9.99, 6.32, 5.18]], "Ta": [[0.82, 5.19, 0.07], [8.47, 4.53, 2.09], [5.82, 8.53, 4.61], [5.59, 3.86, 7.96], [6.03, 2.98, 0.64], [1.86, 4.27, 7.84]], "Ti": [[1.52, 1.25, 5.38], [8.23, 6.78, 5.69], [8.84, 1.2, 8.25], [8.46, 5.6, 8.98], [2.83, 4.84, 2.92], [2.7, 7.76, 3.54], [8.48, 8.84, 2.72], [5.29, 3.79, 4.29], [3.3, 10.65, 10.12], [9.8, 8.49, 7.8], [5.85, 9.94, 1.8], [0.16, 2.55, 3.14], [7.29, 1.49, 3.36], [6.29, 0.83, 6.03], [8.13, 8.31, 10.64], [3.44, 1.52, 7.54], [2.91, 7.39, 9.71], [1.01, 6.7, 5.75], [9.53, 10.37, 5.46], [1.02, 1.77, 10.38], [0.59, 8.82, 0.91], [6.26, 10.65, 9.25], [3.31, 1.52, 2.45]], "Zr": [[5.37, 6.55, 1.57], [4.43, 6.63, 6.83], [9.06, 1.08, 0.74], [9.57, 3.93, 5.72]]}}, "density": {"method": "The volume that VASP's r²SCAN+rVV10 gave after the learned potential's quench.", "known_error": "It was 4% from the measured density (root mean square) in 45 oxide glasses and dense films.", "g_per_cm3": 4.9}, "thermal_conductivity": {"method": "Calculated by the harmonic theory of Allen and Feldman, in r²SCAN+rVV10 without spin, by our plane-wave PAW DFT code. That relaxed the cell's atoms again at its volume, to 0.003 eV/Å, and found its force constants by perturbation theory, at 500 eV and Γ. They were interpolated to 4×4×4 wavevectors, with the long-ranged forces of the Born charges. A mode's diffusivity sums its couplings to the others by the heat flux, and we gave that sum's delta function a Gaussian's standard deviation of 1.2 meV, which is four spacings of the lower half of the modes. The modes have Bose–Einstein statistics, and the structure is frozen at every temperature. Anharmonicity, the long free paths of sound waves, any electrons' heat and a film's interfaces are left out.", "known_error": "It usually reads low, and it failed its check on films. For about 55 bulk oxide glasses at room temperature, it gave a median 0.8 of the measured value, and 0.65 to 1.1 for eight in ten. About a quarter of those were measured as diffusivities, which we multiplied by our own heat capacities. For 19 oxide and nitride films the median was 0.8 too, but that range was 0.5 to 1.6, and it predicted the changes between one laboratory's films no better than assuming none. In–Zn and In–Ga–Zn oxides read 0.45 to 0.75, and no oxide of Hf or Zr could be checked. Other temperatures are nearly unchecked, and the cold values can be much lower still, as Si₃N₄'s was at 100 K.", "at_300_k_w_per_m_k": 1.0, "along_x_y_and_z_at_300_k_w_per_m_k": [1.03, 0.911, 1.07], "by_temperature_w_per_m_k": {"100 K": 0.467, "150 K": 0.67, "200 K": 0.819, "250 K": 0.926, "300 K": 1.0, "400 K": 1.11, "500 K": 1.16, "600 K": 1.2}}, "dielectric_response": {"method": "Perturbation theory in r²SCAN+rVV10 by our DFT code, on a shifted 2×2×2 mesh, with the ions' part from the harmonic modes at Γ. One soft mode can dominate that part in a cell.", "known_error": "These weren't themselves checked against measurements. In 356 oxide cells both constants were a median 2% above those of a method in VASP, whose static constant erred by about 25% against measured oxides. That one was 1.6 to 1.8 times too high for five of nine films with much La or Zr, and only 0.4 to 0.6 of the four highest measured constants, those of Nb₂O₅, SrTa₂O₆, LaLuO₃ and a bismuth borate.", "electronic_dielectric_constant": 5.03, "static_dielectric_constant": 22.6, "mean_born_charges_e": {"O": -2.56, "Ta": 6.25, "Ti": 5.07, "Zr": 5.64}}, "run_times": ["r²SCAN+rVV10 relaxation, perturbation theory with a field and Allen–Feldman sums in our DFT code (102 atoms): 667 s on 16 vCPUs (AMD EPYC)."]}